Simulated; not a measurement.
{"formula": "Ba2RhPaO6", "space_group": "Fm-3m", "property": "band gap", "method": {"name": "HSE06, without phonons or spin–orbit coupling, but for the values that name the coupling", "program": "dft", "known_error": "In our three tests on gaps that end in an empty f level, HSE06 without spin–orbit coupling lay 0 to 1.1 eV above the measured optical gap."}, "notes": ["If this gap lies between the filled and the empty d levels of Rh, excitations within that shell can absorb light far below it.", "HSE06's band edges were sought on its k-mesh, at points where the ground state's bands lie at or near their edges, and where its own levels pointed to a narrower gap. So a place that symmetry doesn't fix is usually taken from those bands, and is only rough.", "The change that spin–orbit coupling makes to the gap is from HSE06 made self-consistent with it.", "Coordinates of k are in the reciprocal axes of the conventional cell.", "The remaining notes are on the crystal's structure and ground state.", "Few compounds of Pa have been made, so a missing competing phase is likelier than usual."], "structure": {"cell": {"a": 8.407}, "sites": [["Ba", "8c", 0.25, 0.25, 0.25], ["Rh", "4a", 0, 0, 0], ["Pa", "4b", 0.5, 0.5, 0.5], ["O", "24e", 0.2436, 0, 0]], "relaxed_in": "r²SCAN", "starting_structure": "a calculated one from the Alexandria database"}, "values": {"band_gap_eV": 3.8, "gap_type": "indirect", "valence_top_at": "X", "conduction_bottom_at": "near k = (0.33, 0.33, 0)", "least_direct_gap_eV": 3.86, "least_direct_gap_at": "W", "band_gap_with_spin_orbit_eV": 3.75, "least_direct_gap_with_spin_orbit_eV": 3.84}, "ground_state": {"method": "r²SCAN", "program": "dft", "energy_above_hull_meV_per_atom": 0, "band_gap_eV": 2.28, "band_gap_with_spin_orbit_eV": 2.17, "magnetic_order": "none"}, "run_times": {"this_property": ["HSE06 single point with band energies, 2 runs (10 atoms): 19 s (4×4×4 k-mesh, bands at 2 k-points) and 24 s (3×3×3 k-mesh, bands at 3 k-points) on 16 vCPUs.", "HSE06+SOC single point with band energies (10 atoms, 3×3×3 k-mesh, bands at 3 k-points): 67 s on 16 vCPUs (AMD EPYC).", "Together these used 29 vCPU-minutes."]}}